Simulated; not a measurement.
{"formula": "BaAg2InGa", "space_group": "Imm2", "property": "electric field gradients and quadrupole couplings", "method": {"name": "r²SCAN", "program": "dft", "known_error": "In our tests on 74 crystals, 83 quadrupole couplings of various elements lay typically 10% from the measured ones, and within 25% four times in five, though small ones can be far off."}, "notes": ["The gradients are for atoms at rest. Vzz is the tensor's principal value of largest size. A coupling is the size of eQVzz/h, for the isotope's tabulated quadrupole moment Q (Stone, IAEA, INDC(NDS)-0833, 2021). A site's number counts its element's sites in the structure's order.", "Spin–orbit coupling is left out, which can move the gradients at and beside In. In our tests it moved some heavy elements' by next to nothing, and Bi's in Bi₂Se₃ by over half."], "caution": "Some of these results are doubtful; see the notes after them.", "values": {"sites": {"Ba": {"Vzz_1e21_V_per_m2": -3.62, "asymmetry": 0.29, "isotope": "137Ba", "quadrupole_coupling_size_MHz": 20.7, "highest_NQR_line_MHz": 10.5}, "Ag1": {"Vzz_1e21_V_per_m2": 8.81, "asymmetry": 0.33}, "Ag2": {"Vzz_1e21_V_per_m2": 7.92, "asymmetry": 0.73}, "In": {"Vzz_1e21_V_per_m2": 5.49, "asymmetry": 0.47, "isotope": "115In", "quadrupole_coupling_size_MHz": 103, "highest_NQR_line_MHz": 16.8}, "Ga": {"Vzz_1e21_V_per_m2": -2.67, "asymmetry": 0.25, "Vzz_axis": "along a", "isotope": "69Ga", "quadrupole_coupling_size_MHz": 11.0, "highest_NQR_line_MHz": 5.57}}}, "structure": {"cell": {"a": 4.701, "b": 4.747, "c": 11.271}, "sites": [["Ba", "2a", 0, 0, 0], ["Ag", "2a", 0, 0, 0.3853], ["Ag", "2b", 0, 0.5, 0.735], ["In", "2b", 0, 0.5, 0.2496], ["Ga", "2a", 0, 0, 0.6208]], "relaxed_in": "r²SCAN", "starting_structure": "a calculated one from the Alexandria database"}, "ground_state": {"method": "r²SCAN", "program": "dft", "energy_above_hull_meV_per_atom": 17, "magnetic_order": "none"}, "notes_on_the_results": {"notes": ["By Löwdin's projections, Ga's p orbital along the axis of Vzz holds 0.80 electrons, and the two across it 0.82 each on average. These counts move charge from anions to cations, so they compare only between sites with like neighbours, and to about 0.03 electron. In our tests an imbalance of under 0.2 electron followed the gradient poorly.", "At Ba, Ag1, Ag2 and In, a coarser mesh of k-points may change the gradient by up to a quarter, or by 0.04 × 10²¹ V/m² where it is small."]}, "run_times": {"this_property": ["r²SCAN single point with electric field gradients (5 atoms, 3,200 k-points): 28 s on 16 vCPUs (AMD EPYC).", "r²SCAN single point with electric field gradients (5 atoms, 1,600 k-points): 53 s on 4 vCPUs (AMD EPYC).", "r²SCAN single point (5 atoms, 864 k-points): 46 s on 4 vCPUs (AMD EPYC).", "Together these used 14 vCPU-minutes."]}}